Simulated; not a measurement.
{"formula": "K2InCl3", "space_group": "Pmmn", "property": "relaxed structure and formation energy", "method": {"name": "r²SCAN+rVV10", "program": "dft"}, "notes": ["The hull is built from a list of measured and predicted phases of these elements, in the same method. Most of those were relaxed by a learned potential and then loosely by DFT, which in a few left the potential's cell as it was.", "A label such as Cl1 counts that element's sites, in the structure's order.", "The formation energy is relative to bcc K, fcc In and Cl₂ molecules.", "Our list of phases has no other structure of this formula, so none was compared.", "The gap of a halide in r²SCAN+rVV10 is typically 25 to 35% too narrow, by our tests."], "caution": "Some of these results are doubtful; see the notes after them.", "structure": {"origin_choice": 2, "cell": {"a": 4.375, "b": 13.18, "c": 6.315}, "sites": [["K", "4e", 0.25, 0.5876, 0.243], ["In", "2a", 0.25, 0.25, 0.2972], ["Cl", "2a", 0.25, 0.25, 0.8648], ["Cl", "4e", 0.25, 0.5779, 0.747]], "relaxed_in": "r²SCAN+rVV10", "before_relaxation": {"source": "a calculated one from the Alexandria database", "space_group": "Pmmn", "origin_choice": 2, "cell": {"a": 4.53, "b": 13.605, "c": 6.385}, "sites": [["K", "4e", 0.25, 0.5844, 0.2495], ["In", "2a", 0.25, 0.25, 0.2502], ["Cl", "2a", 0.25, 0.25, 0.7607], ["Cl", "4e", 0.25, 0.5801, 0.7499]]}}, "values": {"formation_energy_eV_per_atom": -1.836, "energy_above_hull_meV_per_atom": 48, "cohesive_energy_eV_per_atom": 3.24, "band_gap_eV": 3.3, "gap_is_direct": false, "least_direct_gap_eV": 3.31, "density_g_per_cm3": 2.73, "volume_Å3_per_atom": 30.35, "magnetic_order": "none", "dimensions_of_bonding": 3, "is_polar": false, "nearest_neighbours_Å": {"In–Cl": 2.73, "K–Cl": 3.09}, "neighbours": {"K": "6 Cl at 3.09 to 3.19 Å [KCl₆ octahedron, angles 79 to 104°]", "In": "5 Cl (1 at 2.73 and 4 at 3.16 Å) [1 more Cl at 3.58 Å]", "Cl1": "1 In at 2.73 Å and 4 K at 3.14 Å", "Cl2": "4 K (2 at 3.09, 1 at 3.13 and 1 at 3.19 Å) and 2 In at 3.16 Å"}, "lowest_mixture_of_other_formulas": [{"formula": "K3InCl6", "space_group": "P2_1/c", "share_of_atoms": 0.556, "formation_energy_eV_per_atom": -2.017, "structure_is_from": "the Materials Project"}, {"formula": "KCl", "space_group": "Fm-3m", "share_of_atoms": 0.333, "formation_energy_eV_per_atom": -2.288, "structure_is_from": "the Materials Project"}, {"formula": "In", "share_of_atoms": 0.111}], "energy_above_that_mixture_meV_per_atom": 48}, "notes_on_the_results": {"notes": ["DFT reaches this structure both by itself and after a learned potential has taken the relaxation's first steps. No distortion of lower symmetry was looked for, except any that an order of spins or orbitals brings, so the crystal may be unstable against one.", "The crystal's relaxation moved far from the starting structure.", "Through its 5 Cl, In shares edges with 2 In. That count leaves out K.", "No moments survive from a start with parallel spins.", "The band gap is indirect, from a point near k = (0.36, 0, 0.5) to a point near k = (0.49, 0, 0.5). At their nearest, the two edges' k-points lie 0.19 Å⁻¹ apart. The least direct gap lies at a point near k = (0.45, 0, 0.5). Here k is in the reciprocal axes of the conventional cell."], "on_the_method": {"known_error": "On compounds with a large volume per atom in our tests, it missed measured formation enthalpies by 0.06 eV per atom and volumes by 1.7% on average. Its competing phases and elements may have used any of our builds. Put on one zero, their energies agreed within 0.13 meV per atom in nine of ten, but about one magnetic run in fifty ended in another state."}}, "run_times": {"relaxation_and_ground_state": ["The learned potential PET-MAD, first guess at the structure, which DFT may not use (12 atoms): 14 s on 4 vCPUs (AMD EPYC).", "r²SCAN+rVV10 single point, 3 runs (12 atoms): from 16 s (24 k-points, spin-polarised) to 19 s (96 k-points) on 4 vCPUs (Intel Xeon), summing to 51 s.", "r²SCAN+rVV10 relaxation, 2 runs (12 atoms): 28 s (18 k-points, 8 steps) and 30 s (24 k-points, 7 steps) on 4 vCPUs (Intel Xeon).", "r²SCAN+rVV10 single point with band energies, 2 runs (12 atoms, 24 k-points): 4 s (bands at 35 k-points) and 6 s (bands at 58 k-points) on 16 vCPUs (AMD EPYC).", "r²SCAN+rVV10 single point with band energies (12 atoms, 24 k-points, bands at 17 k-points): 15 s on 4 vCPUs (Intel Xeon).", "Together these used 12 vCPU-minutes."]}}